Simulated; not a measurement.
{"formula": "Mg8In2Ga", "space_group": "C2/m", "property": "electric field gradients and quadrupole couplings", "method": {"name": "r²SCAN", "program": "dft", "known_error": "In our tests on 74 crystals, 83 quadrupole couplings of various elements lay typically 10% from the measured ones, and within 25% four times in five, though small ones can be far off."}, "notes": ["The gradients are for atoms at rest. Vzz is the tensor's principal value of largest size. A coupling is the size of eQVzz/h, for the isotope's tabulated quadrupole moment Q (Stone, IAEA, INDC(NDS)-0833, 2021). A site's number counts its element's sites in the structure's order.", "Spin–orbit coupling is left out, which can move the gradients at and beside In. In our tests it moved some heavy elements' by next to nothing, and Bi's in Bi₂Se₃ by over half."], "caution": "Some of these results are doubtful; see the notes after them.", "values": {"sites": {"Mg1": {"Vzz_1e21_V_per_m2": 0.08, "asymmetry": 0.74, "isotope": "25Mg", "quadrupole_coupling_size_MHz": 0.405, "highest_NQR_line_MHz": 0.112}, "Mg2": {"Vzz_1e21_V_per_m2": -0.11, "asymmetry": 0.9, "isotope": "25Mg", "quadrupole_coupling_size_MHz": 0.509, "highest_NQR_line_MHz": 0.137}, "Mg3": {"Vzz_1e21_V_per_m2": -0.32, "asymmetry": 0.77, "isotope": "25Mg", "quadrupole_coupling_size_MHz": 1.54, "highest_NQR_line_MHz": 0.424}, "Mg4": {"Vzz_1e21_V_per_m2": 0.22, "asymmetry": 1.0, "isotope": "25Mg", "quadrupole_coupling_size_MHz": 1.07, "highest_NQR_line_MHz": 0.284}, "In": {"Vzz_1e21_V_per_m2": 4.19, "asymmetry": 0.51, "isotope": "115In", "quadrupole_coupling_size_MHz": 78.1, "highest_NQR_line_MHz": 12.7}, "Ga": {"Vzz_1e21_V_per_m2": 0.97, "asymmetry": 0.68, "Vzz_axis": "at 75° to its shortest bond (to Mg)", "isotope": "69Ga", "quadrupole_coupling_size_MHz": 4.03, "highest_NQR_line_MHz": 2.16}}}, "structure": {"cell": {"a": 15.885, "b": 4.458, "c": 7.021, "beta": 105.87}, "sites": [["Mg", "4i", 0.0908, 0, 0.4471], ["Mg", "4i", 0.1774, 0, 0.9149], ["Mg", "4i", 0.3626, 0, 0.8151], ["Mg", "4i", 0.4571, 0, 0.2635], ["In", "4i", 0.2778, 0, 0.3536], ["Ga", "2a", 0, 0, 0]], "relaxed_in": "r²SCAN", "starting_structure": "a calculated one from the Alexandria database"}, "ground_state": {"method": "r²SCAN", "program": "dft", "energy_above_hull_meV_per_atom": 49, "magnetic_order": "none"}, "notes_on_the_results": {"notes": ["At Ga, a coarser mesh of k-points changes the gradient by 13%.", "By Löwdin's projections, Ga's p orbital along the axis of Vzz holds 1.18 electrons, and the two across it 1.18 each on average. These counts move charge from anions to cations, so they compare only between sites with like neighbours, and to about 0.03 electron. In our tests an imbalance of under 0.2 electron followed the gradient poorly.", "At Mg1, Mg2, Mg3, Mg4 and In, a coarser mesh of k-points may change the gradient by up to a quarter, or by 0.04 × 10²¹ V/m² where it is small.", "Where the asymmetry is near 1, Vzz's sign and axis say little."]}, "run_times": {"this_property": ["r²SCAN single point with electric field gradients, 2 runs (11 atoms): 18 s (432 k-points) and 22 s (864 k-points) on 16 vCPUs (Intel Xeon).", "r²SCAN single point (11 atoms, 432 k-points): 22 s on 16 vCPUs (Intel Xeon).", "Together these used 17 vCPU-minutes."]}}